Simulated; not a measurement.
{"formula": "ScTaS4", "space_group": "P2/m", "property": "dielectric response", "method": {"name": "r²SCAN perturbation theory for the field, and r²SCAN+rVV10 finite displacements for the vibrations, at 0 K", "program": "dft", "known_error": "In our tests against measurements, in r²SCAN, electronic permittivities over 5, in transition metals' compounds, were typically 16% too high (12 crystals)."}, "notes": ["In our tests on crystals that have gaps under 1.5 eV and no Pb or Bi, the electronic permittivity was up to 40% off.", "The indices and the reflectance, at normal incidence, hold well below the gap and above the vibrations, and the polarisability is by Clausius and Mossotti's relation. A single permittivity is a mean over directions, and the single index and the reflectance follow from the mean electronic permittivity. The principal indices are listed lowest first, and the birefringence is their spread.", "Tensors have x along a and y in the plane of a and b, and a Born tensor is that of the atom at its site's listed position, with a row for each direction of the field. An element's sites are numbered in the structure's order.", "The listed frequencies are harmonic, at Γ and transverse, with each degenerate set given once, and a negative one is imaginary. Stability away from Γ wasn't calculated.", "The values leave out spin–orbit coupling."], "caution": "Some of these results are doubtful; see the notes after them.", "structure": {"cell": {"a": 6.214, "b": 3.538, "c": 5.781, "beta": 90.02}, "sites": [["Sc", "1a", 0, 0, 0], ["Ta", "1e", 0.5, 0.5, 0], ["S", "2m", 0.3451, 0, 0.2476], ["S", "2n", 0.1837, 0.5, 0.755]], "relaxed_in": "r²SCAN+rVV10", "starting_structure": "a calculated one from the Alexandria database"}, "values": {"static_permittivity": null, "electronic_permittivity": 10.9, "ionic_permittivity": null, "refractive_index": 3.31, "principal_refractive_indices": [2.616, 3.279, 3.899], "birefringence": 1.284, "reflectance_below_the_gap": 0.287, "electronic_polarisability_Å3_per_formula_unit": 23.3, "static_permittivity_tensor": null, "electronic_permittivity_tensor": [[10.7, 0, 0.05], [0, 15.2, 0], [0.05, 0, 6.84]], "born_charges_e": [{"site": "Sc", "mean": 3.54, "tensor": [[5.84, 0, -1.28], [0, 3.78, 0], [-0.34, 0, 0.99]]}, {"site": "Ta", "mean": 7.42, "tensor": [[7.22, 0, 1.36], [0, 11.55, 0], [0.58, 0, 3.49]]}, {"site": "S1", "mean": -3.02, "tensor": [[-2.48, 0, 0.11], [0, -5.46, 0], [0.41, 0, -1.1]]}, {"site": "S2", "mean": -2.46, "tensor": [[-4.04, 0, -0.15], [0, -2.2, 0], [-0.53, 0, -1.14]]}], "infrared_active_frequencies_cm-1": [-116, 82, 145, 160, 226, 258, 278, 328, 356], "permittivity_that_each_adds": null, "other_optical_frequencies_cm-1": [234, 239, 264, 307, 316, 366], "highest_polar_longitudinal_frequency_cm-1": 376}, "ground_state": {"method": "r²SCAN+rVV10", "program": "dft", "energy_above_hull_meV_per_atom": 18, "magnetic_order": "none"}, "notes_on_the_results": {"notes": ["Light that passes straight through the layers has indices of 3.279 and 3.899, which differ by 0.621. The least direct gap is only 0.44 eV in r²SCAN+rVV10, whose gaps are usually too narrow, so the electronic permittivity and the figures that grow with it may be too large. In our tests r²SCAN's ε∞ was 7% above measurement in GaAs, but 29% in Cu₂O, whose band edge has d states.", "The static permittivity is too unsure to count as a result. A vibration at Γ is imaginary, at 116i cm⁻¹, so in r²SCAN+rVV10 the crystal would distort, unless zero-point motion or heat holds it. The ions' response holds only at a minimum. Moving the atoms along the vibration at 116i cm⁻¹ would lower the space group to P2. From the electrons and the real vibrations alone, the static permittivity would be 26.1 along b, and from 8.42 to 48.0 in the plane of a and c, with a mean of 27.5. That leaves out a polar vibration that came out imaginary or at zero, so a real crystal's value may be far higher for a field along that vibration's dipole.", "The lowest optical vibration's kinetic energy is 50% S and 44% Ta, and the highest one's 100% S.", "By site, the lowest vibration's kinetic energy is 44% Ta and 43% S1.", "The structure's symmetry forbids piezoelectricity.", "The remaining notes are on the crystal's structure and ground state.", "In r²SCAN+rVV10, a gap as narrow as this crystal's is often half the real one, or less."]}, "run_times": {"this_property": ["r²SCAN+rVV10 finite-difference Γ-point phonons with their ground state (6 atoms, 288 k-points): 58 s on 16 vCPUs (AMD EPYC).", "r²SCAN DFPT permittivity and Born charges with their ground state (6 atoms, 288 k-points, 1,728-point k-mesh for the density and further k-points of its own for the field's response): 47 s on 16 vCPUs (AMD EPYC).", "Together these used 28 vCPU-minutes."]}}